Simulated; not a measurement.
{"formula": "BaPtBr5", "space_group": "C2/c", "property": "relaxed structure and formation energy", "method": {"name": "r²SCAN+rVV10", "program": "dft"}, "notes": ["The values with spin–orbit coupling rest on a further run, with no atom moved. All the others leave it out.", "The hull is built from a list of measured and predicted phases of these elements, in the same method. Most of those were relaxed by a learned potential and then loosely by DFT, which in a few left the potential's cell as it was.", "In our tests the cohesive energies of 22 transition metals missed by 0.4 eV per atom on average, and a compound carries its elements' errors in proportion.", "A label such as Br1 counts that element's sites, in the structure's order.", "The formation energy is relative to bcc Ba, fcc Pt and solid Br₂.", "Our list of phases has no other structure of this formula, so none was compared."], "caution": "Some of these results are doubtful; see the notes after them.", "values": {"formation_energy_eV_per_atom": -1.25, "energy_above_hull_meV_per_atom": 47, "cohesive_energy_eV_per_atom": 3.5, "band_gap_eV": 0.0, "states_at_fermi_level_per_eV_per_atom": 0.03, "unenhanced_sommerfeld_coefficient_mJ_per_K2_per_mol_of_atoms": 0.07, "density_g_per_cm3": 5.96, "volume_Å3_per_atom": 29.13, "magnetic_order": "none", "formation_energy_with_spin_orbit_eV_per_atom": -1.243, "band_gap_with_spin_orbit_eV": 0.0, "states_at_fermi_level_with_spin_orbit_per_eV_per_atom": 0.03, "dimensions_of_bonding": 3, "is_polar": false, "nearest_neighbours_Å": {"Pt–Br": 2.46, "Ba–Br": 3.26}, "neighbours": {"Ba": "10 Br at 3.26 to 3.68 Å [2 more Br at 4.35 Å]", "Pt": "6 Br (4 at 2.46 and 2 at 2.77 Å)", "Br1": "2 Pt at 2.77 Å (172° apart) and 2 Ba at 3.36 and 3.50 Å", "Br2": "1 Pt at 2.46 Å and 2 Ba at 3.26 and 3.45 Å", "Br3": "1 Pt at 2.46 Å and 2 Ba at 3.66 and 3.68 Å"}, "lowest_mixture_of_other_formulas": [{"formula": "BaPtBr6", "space_group": "C2/c", "share_of_atoms": 0.762, "formation_energy_eV_per_atom": -1.193, "structure_is_by_analogy": true}, {"formula": "BaBr2", "space_group": "Pnma", "share_of_atoms": 0.143, "formation_energy_eV_per_atom": -2.556, "structure_is_from": "the Materials Project"}, {"formula": "PtBr", "space_group": "R-3m", "share_of_atoms": 0.095, "formation_energy_eV_per_atom": -0.238, "structure_is_from": "Alexandria"}], "energy_above_that_mixture_meV_per_atom": 47}, "structure": {"cell": {"a": 11.744, "b": 6.857, "c": 11.062, "beta": 113.7}, "sites": [["Ba", "4e", 0, 0.4821, 0.25], ["Pt", "4a", 0, 0, 0], ["Br", "4e", 0, 0.9722, 0.25], ["Br", "8f", 0.1234, 0.3017, 0.5479], ["Br", "8f", 0.1882, 0.1966, 0.1156]], "relaxed_in": "r²SCAN+rVV10", "before_relaxation": {"source": "a calculated one from the Alexandria database", "space_group": "C2/c", "cell": {"a": 14.034, "b": 7.036, "c": 10.657, "beta": 111.36}, "sites": [["Ba", "4e", 0, 0.4828, 0.25], ["Pt", "4a", 0, 0, 0], ["Br", "4e", 0, 0.9708, 0.25], ["Br", "8f", 0.1211, 0.2738, 0.5512], ["Br", "8f", 0.1444, 0.2302, 0.088]]}}, "notes_on_the_results": {"notes": ["DFT reaches this structure both by itself and after a learned potential has taken the relaxation's first steps. No distortion of lower symmetry was looked for, except any that an order of spins or orbitals brings, so the crystal may be unstable against one.", "The states at the Fermi level are averaged over about 0.1 eV. Its bands overlap so little that this average may be what gives it most of them, so they and the Sommerfeld coefficient are only rough.", "The crystal's relaxation moved far from the starting structure.", "Through its 10 Br, Ba shares faces with 2 Pt, edges with 2 Ba and 2 Pt, and corners with 6 Ba and 2 Pt. Through its 6 Br, Pt shares faces with 2 Ba, edges with 2 Ba, and corners with 2 Ba and 2 Pt (Pt–Br–Pt 172°).", "The crystal's strongest bonds, judged by their lengths, formed layers before its relaxation, and now form a three-dimensional network. A bond that joins them, Ba–Br, has shortened from 4.96 to 3.66 Å.", "No lower state came from starting with parallel or opposed spins. The first, coarse run had moments, which died in the relaxation.", "It has no gap, as the valence and conduction bands overlap, by at least 0.06 eV.", "With spin–orbit coupling it has no gap, as the valence and conduction bands overlap by at least 0.06 eV. Without it there is none, as they overlap by at least 0.06 eV. The two overlaps come from different k-points, so a change in them needn't all be the coupling's.", "Its bands, in r²SCAN+rVV10, touch or overlap only slightly, and that functional can close a real gap."], "on_the_method": {"known_error": "On compounds with a large volume per atom in our tests, it missed measured formation enthalpies by 0.06 eV per atom and volumes by 1.7% on average. Its competing phases and elements may have used any of our builds. Put on one zero, their energies agreed within 0.13 meV per atom in nine of ten, but about one magnetic run in fifty ended in another state."}}, "run_times": {"relaxation_and_ground_state": ["The learned potential PET-MAD, first guess at the structure, which DFT may not use (14 atoms): 12 s on 4 vCPUs (AMD EPYC).", "r²SCAN+rVV10 single point, 3 runs (14 atoms): from 20 s (63 k-points, light settings) to 36 s (24 k-points, spin-polarised) on 4 vCPUs (Intel Xeon), summing to 76 s.", "r²SCAN+rVV10 single point, 9 runs: from 12 s (14 atoms, 63 k-points, spin-polarised, light settings) to 29 s (28 atoms, 30 k-points, spin-polarised, light settings) on 16 vCPUs (Intel Xeon), summing to 2.9 min.", "r²SCAN+rVV10 relaxation, 4 runs (14 atoms): from 9 s (48 k-points, 2 steps) to 57 s (96 k-points, spin-polarised, 6 steps) on 16 vCPUs (Intel Xeon), summing to 1.8 min.", "r²SCAN+rVV10 single point with band energies, 3 runs (14 atoms, 64 k-points): from 11 s (bands at 48 k-points) to 25 s (bands at 67 k-points) on 16 vCPUs (Intel Xeon), summing to 60 s.", "r²SCAN+rVV10 single point with density of states (14 atoms, 63 k-points, 504-point k-mesh for the density of states): 30 s on 16 vCPUs (Intel Xeon).", "r²SCAN+rVV10+SOC single point with density of states (14 atoms, 63 k-points, 504-point k-mesh for the density of states): 91 s on 16 vCPUs (Intel Xeon).", "r²SCAN+rVV10+SOC single point with band energies (14 atoms, 63 k-points, bands at 12 k-points): 32 s on 16 vCPUs (Intel Xeon).", "Together these used 2.3 vCPU-hours."]}}